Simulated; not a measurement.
{"material": "amorphous Si₀.₆Pr₀.₄O₁.₈ on GaN", "family": "amorphous insulators on GaN and silicon carbide", "design": {"channel": "GaN", "host": "Si", "guest": "Pr", "share": 0.4, "nitrogen": 0}, "what": "one cell of amorphous Si₀.₆Pr₀.₄O₁.₈", "formula": "Pr16O72Si24", "method": "Quenched from the melt with the learned potential PET-MAD, which also gave the vibrations, and relaxed with its cell in r²SCAN (our DFT code). The gap with vibrations is from one snapshot, so its difference from the gap at rest is noisy. A gap is at Γ. It passes over one filled level for every 20 anions, and up to as many empty ones that are spread over fewer than ten atoms. The optical permittivity is from r²SCAN in VASP.", "check_against_measurements": {"summary": "Barriers for holes were compared with 18 photoemission values from three groups, mostly of simple oxides on GaN. A change of insulator within one group's values was 0.63 eV off, against 1.03 eV for predicting no change, but among the metal oxides alone it was hardly better than predicting no change. Barriers for electrons failed the same check (1.6 eV off, no better than no change), and oxynitrides, the interface's own dipole and the other properties are unchecked.", "properties": {"barrier for holes": {"bar": "missed, with an error in a change of 0.63 eV, where 0.5 was allowed and predicting no change gives 1.03", "least_change_taken_as_resolved": "0.65 eV"}}, "failed": {"barrier for electrons": "an error in a change of 1.63 eV, against a bar of 0.50 and 1.60 for predicting no change"}}, "known_limit": "Against 12 measured cases on GaN and SiC, ten of this method's conduction edges were within about 0.8 eV, as often high as low. MgO's was about 3 eV too low, and that of an oxide of Al and Ti 1.5 eV too high. So a change in the barrier for electrons between insulators was no better than predicting none. Where our DFT code holds a lanthanide's 4f shell in the core, it uses pslibrary's PAW files with an added f projector. That projector was set by agreement with VASP, so a repeat in VASP isn't wholly independent.", "caveats": ["The learned potential treated Pr as La. DFT has Pr with its 4f shell in the core, so the edges leave out any 4f levels.", "By our own rule, a cell is partly crystallised if its cations' strongest Bragg peak is over half a perfect crystal's. Glassy ones have 0.15 to 0.4 of it, and some lie between.", "The hybrid's gaps of these glasses can miss those of real films by about 2 eV either way. Silica's is 9.9 eV against a measured 8.9 (Afanas'ev and Stesmans, 2000), and MgO's barriers on GaN are 2.3 eV for holes and 0.1 for electrons, against a measured 1.2 and 2.8 (Supardan and colleagues, 2019)."], "quench_ps": 14.1, "partly_crystallised": false, "density_g_cm3": 4.22, "optical_permittivity_zz": 2.977, "gap_ev": {"r2scan": 4.899, "hse06": 5.968, "dielectric_dependent_pbe0": 7.543, "dielectric_dependent_pbe0_with_vibrations": 7.335}, "cations": {"Pr": {"anions_around": 7.188, "median_bond_angstrom": 2.489}, "Si": {"anions_around": 4.0, "median_bond_angstrom": 1.625}}, "largest_force_left_ev_angstrom": 0.045, "structure_from_learned_potential": {"lattice_angstrom": [[11.746, 0.0, 0.0], [0.0, 11.746, 0.0], [0.0, 0.0, 11.746]], "sites_fractional": [["O", 0.4871, 0.7438, 0.5518], ["O", 0.7338, 0.1495, 0.3453], ["O", 0.5609, 0.1346, 0.4934], ["Si", 0.0333, 0.6391, 0.7318], ["Pr", 0.4595, 0.0604, 0.1987], ["O", 0.0458, 0.314, 0.1937], ["O", 0.0934, 0.1323, 0.3186], ["Si", 0.1653, 0.5559, 0.1311], ["Pr", 0.3322, 0.3604, 0.3049], ["O", 0.2981, 0.1811, 0.409], ["Pr", 0.9823, 0.0251, 0.4895], ["O", 0.4651, 0.5247, 0.3033], ["O", 0.1613, 0.6828, 0.6979], ["Pr", 0.5932, 0.3898, 0.6341], ["Pr", 0.9759, 0.734, 0.995], ["Pr", 0.4411, 0.9413, 0.8201], ["Si", 0.7132, 0.8561, 0.6246], ["O", 0.0231, 0.5351, 0.151], ["Si", 0.94, 0.8786, 0.7123], ["O", 0.4243, 0.8376, 0.1682], ["O", 0.0937, 0.8806, 0.9456], ["O", 0.3315, 0.5663, 0.624], ["Si", 0.92, 0.4646, 0.5751], ["Si", 0.2203, 0.0791, 0.3616], ["O", 0.6558, 0.3314, 0.4471], ["O", 0.1215, 0.121, 0.094], ["O", 0.6426, 0.8153, 0.1222], ["Pr", 0.7272, 0.5034, 0.3741], ["O", 0.7051, 0.4509, 0.9605], ["O", 0.6657, 0.2549, 0.7776], ["O", 0.7991, 0.7996, 0.9396], ["O", 0.22, 0.4541, 0.4673], ["O", 0.58, 0.1839, 0.9793], ["O", 0.499, 0.949, 0.3715], ["O", 0.5991, 0.5544, 0.5101], ["Si", 0.0436, 0.1755, 0.1956], ["Si", 0.0149, 0.2345, 0.6479], ["O", 0.8034, 0.4411, 0.6433], ["O", 0.3213, 0.0357, 0.0204], ["O", 0.3545, 0.7649, 0.7436], ["O", 0.6869, 0.0001, 0.9345], ["Pr", 0.1098, 0.0512, 0.8442], ["O", 0.0276, 0.567, 0.8454], ["O", 0.2613, 0.738, 0.4257], ["O", 0.4292, 0.9835, 0.5882], ["O", 0.8116, 0.1877, 0.9718], ["Si", 0.5139, 0.7777, 0.083], ["Si", 0.7619, 0.9064, 0.8685], ["O", 0.125, 0.1612, 0.6121], ["O", 0.8491, 0.8843, 0.6069], ["Si", 0.6166, 0.2136, 0.3914], ["O", 0.9846, 0.8088, 0.3884], ["O", 0.9554, 0.7512, 0.7604], ["O", 0.6994, 0.7221, 0.6091], ["O", 0.2054, 0.4585, 0.0473], ["Pr", 0.2584, 0.8599, 0.5872], ["Pr", 0.8375, 0.3339, 0.8452], ["O", 0.9817, 0.3802, 0.9842], ["Pr", 0.3249, 0.174, 0.6249], ["O", 0.4095, 0.3632, 0.5396], ["O", 0.5558, 0.5831, 0.7219], ["Si", 0.2944, 0.6427, 0.7346], ["O", 0.1807, 0.9952, 0.4628], ["O", 0.9079, 0.166, 0.5947], ["O", 0.5131, 0.6386, 0.1099], ["O", 0.1647, 0.6863, 0.0878], ["O", 0.7022, 0.0759, 0.1409], ["O", 0.8578, 0.777, 0.1929], ["O", 0.9099, 0.1442, 0.1932], ["O", 0.6489, 0.9376, 0.5382], ["Si", 0.9377, 0.86, 0.2717], ["Si", 0.7301, 0.7252, 0.1804], ["Si", 0.2979, 0.4375, 0.5801], ["Si", 0.5476, 0.2318, 0.8475], ["O", 0.0136, 0.2398, 0.7873], ["O", 0.4862, 0.7921, 0.9519], ["Pr", 0.1118, 0.615, 0.4069], ["Si", 0.5765, 0.6536, 0.6041], ["O", 0.8412, 0.4143, 0.1532], ["Pr", 0.1624, 0.398, 0.8707], ["O", 0.8832, 0.9576, 0.8121], ["Pr", 0.4486, 0.7285, 0.3623], ["O", 0.2773, 0.0073, 0.2607], ["O", 0.6777, 0.8863, 0.7564], ["O", 0.8485, 0.9686, 0.304], ["Pr", 0.4864, 0.5337, 0.9108], ["Si", 0.9766, 0.4076, 0.1163], ["O", 0.4829, 0.3538, 0.8355], ["Si", 0.5075, 0.5133, 0.1744], ["O", 0.7664, 0.6192, 0.0952], ["O", 0.4385, 0.4358, 0.0903], ["O", 0.2195, 0.5409, 0.2566], ["O", 0.2695, 0.0046, 0.7487], ["O", 0.5232, 0.2265, 0.2922], ["O", 0.0549, 0.9309, 0.664], ["O", 0.3206, 0.2173, 0.1512], ["Si", 0.2555, 0.1572, 0.0476], ["O", 0.0333, 0.8979, 0.1838], ["O", 0.9879, 0.5833, 0.6147], ["O", 0.6759, 0.6837, 0.2982], ["Si", 0.7394, 0.483, 0.0866], ["Si", 0.5307, 0.9968, 0.4958], ["Pr", 0.2136, 0.8795, 0.1113], ["O", 0.2458, 0.3628, 0.6834], ["O", 0.6395, 0.4646, 0.1825], ["O", 0.3001, 0.5643, 0.8453], ["Si", 0.7024, 0.1189, 0.0047], ["O", 0.0125, 0.3666, 0.6055], ["O", 0.2263, 0.2132, 0.9264], ["O", 0.4721, 0.1367, 0.7827], ["O", 0.9134, 0.4904, 0.4399], ["Si", 0.7972, 0.0839, 0.2429]]}, "structure_after_r2scan": {"lattice_angstrom": [[11.684, 0.378, 0.09], [0.378, 11.673, 0.129], [0.09, 0.129, 11.787]], "sites_fractional": [["O", 0.4848, 0.7553, 0.5644], ["O", 0.7293, 0.1589, 0.3362], ["O", 0.5564, 0.1337, 0.4846], ["Si", 0.04, 0.6338, 0.7371], ["Pr", 0.457, 0.058, 0.2029], ["O", 0.0517, 0.3161, 0.1918], ["O", 0.0847, 0.126, 0.3183], ["Si", 0.1617, 0.5564, 0.1295], ["Pr", 0.3196, 0.3645, 0.2707], ["O", 0.2912, 0.1853, 0.3937], ["Pr", 0.9883, 0.0174, 0.4845], ["O", 0.4524, 0.5277, 0.2995], ["O", 0.1648, 0.6746, 0.692], ["Pr", 0.5907, 0.3929, 0.6362], ["Pr", 0.988, 0.7432, 0.9934], ["Pr", 0.4436, 0.9473, 0.8238], ["Si", 0.7196, 0.8526, 0.6242], ["O", 0.0186, 0.5426, 0.1225], ["Si", 0.9444, 0.8777, 0.7114], ["O", 0.413, 0.8218, 0.1799], ["O", 0.1027, 0.8898, 0.9407], ["O", 0.3472, 0.5564, 0.6351], ["Si", 0.9183, 0.4691, 0.5753], ["Si", 0.2195, 0.0789, 0.3587], ["O", 0.6425, 0.3342, 0.4447], ["O", 0.1229, 0.1138, 0.0964], ["O", 0.6304, 0.8196, 0.1263], ["Pr", 0.7242, 0.4992, 0.3757], ["O", 0.7034, 0.4638, 0.9662], ["O", 0.6633, 0.2585, 0.7778], ["O", 0.8031, 0.805, 0.946], ["O", 0.2381, 0.4593, 0.47], ["O", 0.5773, 0.1925, 0.9799], ["O", 0.4992, 0.9463, 0.3726], ["O", 0.5929, 0.5637, 0.5098], ["Si", 0.0419, 0.1773, 0.1941], ["Si", 0.0097, 0.2353, 0.6354], ["O", 0.8066, 0.4382, 0.6492], ["O", 0.3318, 0.0247, 0.0202], ["O", 0.3533, 0.7557, 0.7558], ["O", 0.6792, 0.0041, 0.9294], ["Pr", 0.1031, 0.0579, 0.8297], ["O", 0.042, 0.5665, 0.8547], ["O", 0.2637, 0.739, 0.4394], ["O", 0.4344, 0.9874, 0.5901], ["O", 0.8119, 0.1793, 0.9648], ["Si", 0.5067, 0.7744, 0.0879], ["Si", 0.7622, 0.9086, 0.867], ["O", 0.1261, 0.1551, 0.6192], ["O", 0.8557, 0.8773, 0.6056], ["Si", 0.6065, 0.2194, 0.3856], ["O", 0.9949, 0.8135, 0.3873], ["O", 0.961, 0.7505, 0.7666], ["O", 0.7038, 0.719, 0.6105], ["O", 0.2146, 0.4434, 0.0691], ["Pr", 0.275, 0.8598, 0.5953], ["Pr", 0.8313, 0.336, 0.8489], ["O", 0.9887, 0.3703, 0.9779], ["Pr", 0.3237, 0.1715, 0.6167], ["O", 0.4159, 0.3459, 0.565], ["O", 0.5657, 0.5836, 0.7266], ["Si", 0.2972, 0.6359, 0.7405], ["O", 0.1901, 0.997, 0.4653], ["O", 0.9087, 0.1639, 0.5841], ["O", 0.5193, 0.6324, 0.1013], ["O", 0.1788, 0.6819, 0.0762], ["O", 0.7059, 0.0748, 0.1371], ["O", 0.8398, 0.7785, 0.2202], ["O", 0.9073, 0.1571, 0.1845], ["O", 0.6555, 0.9354, 0.5339], ["Si", 0.9362, 0.8556, 0.2707], ["Si", 0.7203, 0.7281, 0.1902], ["Si", 0.3037, 0.4341, 0.5879], ["Si", 0.5434, 0.237, 0.8471], ["O", 0.0007, 0.2505, 0.7734], ["O", 0.477, 0.7994, 0.9591], ["Pr", 0.1171, 0.6228, 0.4273], ["Si", 0.5794, 0.6586, 0.6097], ["O", 0.8476, 0.4154, 0.1493], ["Pr", 0.1742, 0.3966, 0.8789], ["O", 0.8812, 0.9598, 0.8072], ["Pr", 0.451, 0.722, 0.3727], ["O", 0.2744, 0.0045, 0.2564], ["O", 0.6815, 0.8845, 0.7556], ["O", 0.8623, 0.9798, 0.301], ["Pr", 0.4905, 0.5396, 0.9132], ["Si", 0.9819, 0.4096, 0.1059], ["O", 0.4773, 0.3633, 0.837], ["Si", 0.5084, 0.5116, 0.1765], ["O", 0.765, 0.6242, 0.1059], ["O", 0.4437, 0.4328, 0.0962], ["O", 0.1926, 0.5457, 0.2623], ["O", 0.2735, 0.006, 0.7479], ["O", 0.5131, 0.2318, 0.2862], ["O", 0.0595, 0.9252, 0.6617], ["O", 0.3192, 0.2113, 0.1373], ["Si", 0.2544, 0.1457, 0.042], ["O", 0.0235, 0.867, 0.1659], ["O", 0.9911, 0.5749, 0.627], ["O", 0.6564, 0.6796, 0.3012], ["Si", 0.7403, 0.4901, 0.0914], ["Si", 0.5335, 0.9961, 0.4929], ["Pr", 0.2157, 0.8768, 0.1071], ["O", 0.234, 0.3677, 0.6868], ["O", 0.6435, 0.462, 0.1896], ["O", 0.2986, 0.5578, 0.8536], ["Si", 0.7005, 0.1193, 0.0012], ["O", 0.0115, 0.3605, 0.5726], ["O", 0.2186, 0.2007, 0.9208], ["O", 0.4701, 0.1437, 0.7859], ["O", 0.9022, 0.5172, 0.4463], ["Si", 0.7993, 0.093, 0.2368]]}, "run_times": ["r²SCAN and HSE06 on the channel's crystal in our DFT code (4 atoms): 11 s on 16 vCPUs (Intel Xeon).", "melt, quench and vibrations of the glass with PET-MAD, 6 runs (112 atoms): 1,250 to 3,687 s each on 4 vCPUs (AMD EPYC, Intel Xeon).", "r²SCAN relaxation of the glass in our DFT code, 6 runs (112 atoms): 266 to 708 s each on 16 vCPUs (Intel Xeon).", "levels of the glass in our DFT code, once with HSE06 and twice with dielectric-dependent PBE0, 6 runs (112 atoms): 241 to 460 s each on 16 vCPUs (AMD EPYC, Intel Xeon).", "melt and quench of the insulator on the channel with PET-MAD, 10 runs (289 atoms): 926 to 1,959 s each on 16 vCPUs (AMD EPYC, Intel Xeon).", "r²SCAN relaxation of the stack in our DFT code, 10 runs (379 atoms): 460 to 1,160 s each on 16 vCPUs (AMD EPYC, Intel Xeon)."]}